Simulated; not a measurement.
{"formula": "HfH2Po", "space_group": "R3m", "property": "refractive index and optical absorption", "method": {"name": "r²SCAN with spin–orbit coupling, by independent particles, with the shift that would give HSE06's gap without the coupling, and without excitons, local fields or phonons", "program": "dft", "known_error": "In our tests it missed 15 measured gaps of compounds of Tl, Pb or Bi by 0.4 eV on average, mostly too low, and eight refractive indices were 4% too high."}, "notes": ["Each transition is smeared by 0.1 eV, which limits how well an onset is placed.", "The remaining notes are on the crystal's structure and ground state.", "Nearly all the compounds of Po from which the hull is built are copies of like elements' compounds, so a missing competing phase is likelier than usual.", "The ground state's two gaps alone don't show whether spin–orbit coupling has inverted the bands.", "Without spin–orbit coupling, the gap in r²SCAN of a compound of Pb, Bi or Po can be far wider than the real one, as it is in PbTe and Bi₂Te₃.", "With spin–orbit coupling a gap in r²SCAN is usually too narrow, unless the bands are inverted, so it needn't be nearer the real one than the gap without."], "caution": "Some of these results are doubtful; see the notes after them.", "structure": {"cell": {"a": 3.621, "c": 15.537}, "sites": [["Hf", "3a", 0, 0, 0], ["H", "3a", 0, 0, 0.3202], ["H", "3a", 0, 0, 0.6229], ["Po", "3a", 0, 0, 0.8011]], "relaxed_in": "r²SCAN", "starting_structure": "a guess, made by putting other elements into another crystal's structure, with its cell estimated from like compounds, by learned potentials and a fit to DFT's volumes"}, "values": {"refractive_index_at_long_wavelengths": 4.58, "electronic_permittivity": 20.9, "refractive_index_at_589_nm": 3.45, "refractive_index_at_589_nm_by_polarisation": {"across c": 3.15, "along c": 4.14}, "birefringence_at_long_wavelengths": 0.552, "birefringence_at_589_nm": 0.995, "abbe_number": null, "onset_of_direct_absorption_at_1_per_μm_eV": 0.68, "onset_above_band_gap_eV": 0.39, "onset_of_direct_absorption_at_10_per_μm_eV": 1.03, "direct_absorption_at_589_nm_per_μm": 38, "efficiency_of_an_ideal_solar_cell_0.5_μm_thick_by_direct_absorption_percent": 4.1}, "ground_state": {"method": "r²SCAN", "program": "dft", "energy_above_hull_meV_per_atom": 43, "magnetic_order": "none"}, "notes_on_the_results": {"notes": ["Every transition is moved up by 0.23 eV, which without the coupling would make the least direct gap 1.13 eV, as in HSE06. The coupling narrows r²SCAN's least direct gap by 0.45 eV, to 0.45 eV, which the shift makes 0.68 eV. It narrows r²SCAN's band gap by 0.26 eV, and the same change turns the 0.55 eV in HSE06 into 0.29 eV.", "The polarisations' onsets lie close together: their spread, from where one reaches 1 per μm to where all do, is 0.01 eV.", "Up to 8 eV, the mean ε₂, smoothed by 0.1 eV, has peaks of 22 at 1.4 eV, 14 at 3.2 eV and 6.8 at 7.6 eV.", "Light of 589 nm lies above the direct gap, so the index there is the real part of a complex one, which we haven't tested and which can change fast with the wavelength. The mean index doesn't rise from 656 nm to 486, where it is 3.62 and 3.53, so it has no Abbe number.", "Sunlight (AM1.5G) offers 69.0 mA/cm² above the band gap of 0.29 eV, of which a film 500 nm thick on a mirror, with no reflection at its front, absorbs 60.3 by direct transitions. With only the radiative loss of a perfect absorber with that gap, a film's efficiency would be 4.1%.", "Without the coupling, by the same functional and shift, absorption would reach 1 per μm at 1.13 eV, which is 0.58 eV above its band gap of 0.55 eV; at 589 nm the absorption would be 44 per μm and the index 3.25; a film's efficiency would be 11.1%.", "The coupling could be strong enough here to have inverted the bands, which this crystal's symmetry wouldn't show. If it has, this isn't an ordinary insulator's spectrum."]}, "run_times": {"this_property": ["HSE06 single point with band energies (4 atoms, 256 k-points, bands at 4 k-points): 35 s on 16 vCPUs (Intel Xeon).", "r²SCAN+SOC single point with band energies (4 atoms, 256 k-points, with a search for the band edges over many further k-points): 1.7 min on 4 vCPUs (Intel Xeon).", "r²SCAN+SOC ground state and band symmetries (4 atoms, 8×8×8 k-mesh): 13 s on 16 vCPUs (Intel Xeon).", "r²SCAN+SOC single point with independent-particle optics (4 atoms, 392 k-points, 49,000-point k-mesh for the optics, 38 empty bands): 18 min on 16 vCPUs (Intel Xeon).", "r²SCAN single point with independent-particle optics (4 atoms, 392 k-points, 49,000-point k-mesh for the optics, 19 empty bands): 4.8 min on 16 vCPUs (Intel Xeon).", "r²SCAN single point with independent-particle optics (4 atoms, 675 k-points, 19 empty bands, k·p interpolation between the k-points): 95 s on 4 vCPUs (Intel Xeon).", "Together these used 6.4 vCPU-hours."]}}